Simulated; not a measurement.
{"formula": "LiMgInO3", "space_group": "Imm2", "property": "relaxed structure and formation energy", "method": {"name": "r²SCAN", "program": "dft", "known_error": "On oxides and halides in our tests, it missed measured formation enthalpies by 0.07 eV per atom and volumes by 1% on average. Its competing phases and elements may have used any of our builds. Put on one zero, their energies agreed within 0.13 meV per atom in nine of ten, but about one magnetic run in fifty ended in another state."}, "notes": ["A learned potential took the relaxation's first steps, and DFT finished it. No distortion of lower symmetry was looked for, except any that an order of spins or orbitals brings, so the crystal may be unstable against one.", "The hull is built from a list of measured and predicted phases of these elements, in the same method. Most of those were relaxed by a learned potential and then loosely by DFT, which in a few left the potential's cell as it was.", "A label such as O1 counts that element's sites, in the structure's order.", "The formation energy is relative to bcc Li, hcp Mg, tetragonal In and O₂ molecules.", "Our list of phases has no other structure of this formula, so none was compared.", "The gap in r²SCAN is typically 20 to 30% too narrow, by our tests."], "values": {"formation_energy_eV_per_atom": -2.277, "energy_above_hull_meV_per_atom": 14, "cohesive_energy_eV_per_atom": 4.65, "band_gap_eV": 3.3, "gap_is_direct": false, "least_direct_gap_eV": 3.58, "density_g_per_cm3": 5.25, "volume_Å3_per_atom": 10.23, "magnetic_order": "none", "dimensions_of_bonding": 3, "is_polar": true, "nearest_neighbours_Å": {"Mg–O": 2.11, "Li–O": 2.13, "In–O": 2.14}, "neighbours": {"Li": "6 O (2 at 2.13, 2 at 2.15 and 2 at 2.37 Å) [LiO₆ octahedron, uneven bonds, angles 81 to 93°]", "Mg": "6 O (2 at 2.11, 2 at 2.13 and 2 at 2.14 Å) [MgO₆ octahedron, angles 86 to 94°]", "In": "6 O (2 at 2.14 and 4 at 2.19 Å) [InO₆ octahedron, angles 86 to 94°]", "O1": "2 Li at 2.13 Å, 2 Mg at 2.14 Å and 2 In at 2.19 Å", "O2": "2 Mg at 2.13 Å, 2 Li at 2.15 Å and 2 In at 2.19 Å", "O3": "2 Mg at 2.11 Å, 2 In at 2.14 Å and 2 Li at 2.37 Å"}, "shortest_distances_of_other_pairs_Å": {"Li–Mg": 2.99, "Mg–In": 3.02, "Li–In": 3.04, "Li–Li": 3.1, "Mg–Mg": 3.1, "In–In": 3.1}, "lowest_mixture_of_other_formulas": [{"formula": "LiInO2", "space_group": "I4_1/amd", "share_of_atoms": 0.667, "formation_energy_eV_per_atom": -1.95, "structure_is_from": "the Materials Project"}, {"formula": "MgO", "space_group": "Fm-3m", "share_of_atoms": 0.333, "formation_energy_eV_per_atom": -2.973, "structure_is_from": "the Materials Project"}], "energy_above_that_mixture_meV_per_atom": 14}, "structure": {"cell": {"a": 3.099, "b": 4.265, "c": 9.291}, "sites": [["Li", "2a", 0, 0, 0], ["Mg", "2a", 0, 0, 0.3484], ["In", "2a", 0, 0, 0.6731], ["O", "2b", 0, 0.5, 0.0069], ["O", "2b", 0, 0.5, 0.3398], ["O", "2b", 0, 0.5, 0.6937]], "relaxed_in": "r²SCAN", "before_relaxation": {"source": "a calculated one, made by putting other elements into a structure from the Materials Project or the Crystallography Open Database and relaxing it with the learned potential PET-OMat", "space_group": "Imm2", "cell": {"a": 3.129, "b": 4.332, "c": 9.402}, "sites": [["Li", "2a", 0, 0, 0], ["Mg", "2a", 0, 0, 0.3476], ["In", "2a", 0, 0, 0.6731], ["O", "2b", 0, 0.5, 0.0069], ["O", "2b", 0, 0.5, 0.3403], ["O", "2b", 0, 0.5, 0.6945]]}}, "notes_on_the_results": {"notes": ["Through its 6 O, Li shares edges with 2 Li, 5 Mg and 5 In, and corners with 2 Li (Li–O–Li 177°), 2 Mg and 2 In. Through its 6 O, Mg shares edges with 5 Li, 2 Mg and 5 In, and corners with 2 Li, 2 Mg (Mg–O–Mg 176°) and 2 In. Through its 6 O, In shares edges with 5 Li, 5 Mg and 2 In, and corners with 2 Li, 2 Mg and 2 In (In–O–In 170°).", "No moments survive from a start with parallel spins.", "The band gap is indirect, from the zone-boundary point k = (0, 0, 1) to Γ. The least direct gap lies at Γ. Here k is in the reciprocal axes of the conventional cell."]}, "run_times": {"relaxation_and_ground_state": ["r²SCAN single point, 2 runs (6 atoms): 10 s (144 k-points, spin-polarised) and 11 s (576 k-points) on 4 vCPUs (Intel Xeon Platinum 8488C).", "r²SCAN relaxation (6 atoms, 144 k-points, 5 steps): 6 s on 4 vCPUs (Intel Xeon 6975P-C).", "r²SCAN single point with band energies, 2 runs (6 atoms, 144 k-points): 5 s (bands at 23 k-points) and 8 s (bands at 162 k-points) on 4 vCPUs.", "Together these used 2.7 vCPU-minutes."]}}